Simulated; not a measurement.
{"formula": "Nb2CTeS", "space_group": "P3m1", "property": "one free layer's structure and bands, and the energy to peel it off the crystal", "method": {"name": "r²SCAN+rVV10", "program": "dft", "known_error": "In our tests its exfoliation energies lay within the wide scatter of measurements for three crystals and 35% under the one measurement for a fourth, and of gapless layers only graphene has been compared, whose work function it put 0.3 eV too low."}, "notes": ["The layer is polar, so its work functions are for its lower face and then its upper one, by the heights in its structure.", "The layer's values leave out spin–orbit coupling.", "The shortest contact between the crystal's layers is Te–S.", "The layer was relaxed with about 14 Å of vacuum between its images, keeping its symmetry, and wasn't tested for distortions or unstable vibrations. Its cell is converged to about 0.3% by its stress, with any steps made between relaxations in fixed cells.", "The space group and the ground state are the bulk crystal's, as are the sizes of the errors in the later notes, though their warnings about the method hold for the layer too."], "caution": "Some of these results are doubtful; see the notes after them.", "values": {"exfoliation_energy_meV_per_Å2": 31.7, "exfoliation_energy_meV_per_atom": 61, "layer_band_gap_eV": 0.0, "layer_states_at_fermi_level_per_eV_per_atom": 0.23, "layer_band_overlap_eV": 0.21, "layer_work_function_eV": [5.87, 4.35], "layer_step_in_vacuum_level_eV": 1.52, "layer_magnetic_order": "none", "layer_thickness_between_outermost_nuclei_Å": 5.98, "layer_strain_when_freed_percent": 0.0, "layer_spacing_in_the_crystal_Å": 9.18, "shortest_contact_between_layers_Å": 3.73}, "structure": {"free_layer": {"layer_group_in_its_standard_setting": "p3m1", "cell": {"a": 3.339, "b": 3.339, "gamma": 120.0}, "columns": ["element", "x", "y", "height_Å"], "atoms": [["Nb", 0.3333, 0.6667, -1.404], ["Nb", 0.0, 0.0, 0.898], ["C", 0.6667, 0.3333, -0.204], ["Te", 0.3333, 0.6667, 2.989], ["S", 0.0, 0.0, -2.989]], "relaxed_in": "r²SCAN+rVV10"}, "bulk_crystal": {"cell": {"a": 3.339, "c": 9.181}, "sites": [["Nb", "1a", 0, 0, 0], ["Nb", "1b", "1/3", "2/3", 0.2499], ["C", "1c", "2/3", "1/3", 0.1303], ["Te", "1a", 0, 0, 0.4785], ["S", "1b", "1/3", "2/3", 0.8269]], "relaxed_in": "r²SCAN+rVV10", "starting_structure": "a calculated one from the Open Quantum Materials Database"}}, "ground_state": {"method": "r²SCAN+rVV10", "program": "dft", "energy_above_hull_meV_per_atom": 5, "magnetic_order": "none"}, "notes_on_the_results": {"notes": ["The layer's bands overlap only slightly, and the method makes gaps too narrow, so the real layer may have one."]}, "run_times": {"this_property": ["r²SCAN+rVV10 single point, 8 runs (5 atoms): from 10 s (289 k-points, cell with vacuum) to 61 s (2,312 k-points) on 4 vCPUs (AMD EPYC), summing to 3.6 min.", "r²SCAN+rVV10 single point (5 atoms, 2,312 k-points): 27 s on 16 vCPUs (AMD EPYC).", "r²SCAN+rVV10 relaxation in a fixed cell (5 atoms, 289 k-points, cell with vacuum, 5 steps): 9 s on 16 vCPUs (AMD EPYC).", "r²SCAN+rVV10 single point with band energies, 2 runs (5 atoms, 289 k-points, cell with vacuum): 6 s (bands at 172 k-points) and 17 s (bands at 444 k-points) on 16 vCPUs (AMD EPYC).", "r²SCAN+rVV10 single point with band energies, 2 runs (5 atoms, 289 k-points, cell with vacuum): 11 s (bands at 89 k-points) and 20 s (bands at 53 k-points) on 4 vCPUs (AMD EPYC).", "Together these used 32 vCPU-minutes."]}}